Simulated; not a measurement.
{"step": "Pt(CH3)2(Cp)* → Pt(CH3)(Cp)* + CH3*", "abbreviations": {"Cp": "cyclopentadienyl, C5H5"}, "face": "PtSi(011)", "about": "Part of a network of reactions for the thermal atomic layer deposition of PtSi on itself. The slab was cut from the crystal at rev-vdW-DF2's lattice (a = 5.657, b = 3.626, c = 5.967 Å), and is 8.2 Å thick, with its lowest 50% of atoms held and Si outermost. In rev-vdW-DF2 it had the lowest surface energy of 37 endings of 9 low-index faces that aren't polar, each in its smallest cell, at chemical potentials midway between those of the film's equilibria with its two neighbouring solids. In rev-vdW-DF2's tests of this slab with Cl, CO and an adatom, a finer k-mesh than the energies' moved an energy of adsorption by up to 0.02 eV (1.4%), and more held layers by 0.11 eV (9.7%), where the percentages are of those energies' mean size.", "method": "Plane-wave PAW DFT in our DFT code. rev-vdW-DF2 made the structures and vibrations, from starts that learned potentials proposed, and r²SCAN+rVV10, optB88-vdW and RPBE are single points on those structures. optB88-vdW is close kin to rev-vdW-DF2, so their agreement shows little, and RPBE has no dispersion, so it binds large fragments too weakly. A star marks what is adsorbed. Each fragment is alone in its cell on a clean face, where a film that grows is crowded and rough. Energies are electronic, with no zero-point energy unless they say so. The slab is Pt48Si48, with its lowest 48 atoms held, in a cell of 1.58 nm² by 25 Å, with a dipole correction. Its k-mesh is 2×2 shifted for structures and 2×2 shifted for energies, which are extrapolated from a Gaussian smearing of 0.2 eV. Each energy had a search for lower electronic states. rev-vdW-DF2's also tested for a magnet, and the other methods have spin only where it found one. Wavenumbers are with the slab held still, so by the reduced mass the stretch of a bond to one of its atoms is too low, by up to about half where that atom is much the lighter. Reactants and products are each at their lowest found, and apart, from runs that aren't among those timed here. Atoms count as bonded within 1.22 times the sum of their covalent radii plus 0.1 Å, and hollows of different stacking aren't told apart.", "search": "The learned potential PET-MAD began 18 scans and 40 guesses with the bonds half made, and refined the lowest, which it also tried at 24 other places. Another learned potential climbed from 32 copies of the lowest tops. A second search began from a low pose of Pt(CH3)2(Cp)* that DFT had relaxed. DFT tried 6 of the lowest paths, and a lower one may exist. Moves between sites and conformers are taken to be faster than the step. One calculator jumped between all these structures, which is the likely cause of any warning on its trajectory's energy.", "known_errors": ["Against 15 barriers of small molecules on Ru, Rh, Ir and NiAl, derived from measurements (three are those of functionals that match molecular beams, one of them RPBE), the mean absolute error was 0.41 eV (46% of the mean size) in rev-vdW-DF2, 0.50 (55%) in r²SCAN+rVV10, 0.35 (39%) in optB88-vdW and 0.16 (18%) in RPBE. On average rev-vdW-DF2 put the 7 from the gas 0.56 eV (77%) too low, the 5 splittings on the surface 0.29 eV (31%) too low and the 3 recombinations 0.28 eV (22%) too high. In rev-vdW-DF2, 29 differences between them of over 0.2 eV (0.87 on average) were 58% off, and 86% had the right sign. So rev-vdW-DF2 missed our pass mark (0.2 eV and 25%, with differences under 50% off and 85% right in sign). RPBE met it. Trends between faces are barely tested. No measured case had a halogen, a precursor or a large ligand, or was on Mo or a silicide.", "In all 26 whole reactions that were checked against tabulated enthalpies (of metal halides, carbonyls and RuO₄), all four methods put the way from the gaseous precursor to the film too far uphill, by a mean 1.6 to 1.9 eV a molecule (47% to 57% of the mean size). Their spread doesn't show this error, and how it's shared among the steps is unknown.", "A random 162 steps were searched again on PET-MAD alone, about three times as hard and from another seed. In rev-vdW-DF2 its top was over 0.1 eV lower (about 14% of a typical barrier) in 24, and that much higher in 11. Only 10 of the lower ones were converged saddles that lead to the products, and those were at most 0.5 eV lower.", "As a test of the program alone, VASP made r²SCAN+rVV10 single points on the same structures for 1099 steps of smaller fragments without spin. Its barriers differed from our DFT code's by a mean 0.004 eV (0.6% of their mean size), and by at most 0.03."], "outcome": "The top is a saddle that was converged on DFT's forces, with a negative curvature along its mode. DFT relaxations from its two sides gave the structures before and after it. Those could stop at 0.05 eV/Å, so either may be a shelf and no true minimum.", "top_above_the_reactants_eV": {"rev-vdW-DF2": 0.49, "r²SCAN+rVV10": 0.5, "optB88-vdW": 0.51, "RPBE": 0.48, "range": "0.03 eV, 6% of their mean size (0.02 eV without RPBE)"}, "reaction_energy_eV": {"rev-vdW-DF2": -1.14, "r²SCAN+rVV10": -1.32, "optB88-vdW": -1.13, "RPBE": -1.15, "range": "0.19 eV, 16% of their mean size (0.19 eV without RPBE)", "signs": "agree"}, "rates": {"about": "By transition-state theory, at kT/h over the highest in free energy of the top and the two sides, with no tunnelling, diffusion or count of equivalent paths. Where two fragments meet, a constant is per site, and is to be multiplied by both coverages. The adsorbate's atoms vibrate harmonically on a rigid slab, with imaginary modes and those under 50 cm⁻¹ raised to that, which understates the entropy of what is loosely bound.", "°C": [200, 300, 400], "forward": {"rev-vdW-DF2_zero_point_change_to_the_top_eV": -0.04, "rev-vdW-DF2_prefactor_over_the_top_at_300_°C_per_s": "3.3e+12", "log10_rate_constant_per_s": {"rev-vdW-DF2": [7.6, 8.5, 9.1], "r²SCAN+rVV10": [7.6, 8.5, 9.1], "optB88-vdW": [7.4, 8.3, 8.9], "RPBE": [7.8, 8.6, 9.2], "range": [0.4, 0.3, 0.3], "range_without_RPBE": [0.2, 0.2, 0.2]}}, "backward": {"rev-vdW-DF2_zero_point_change_to_the_top_eV": -0.02, "rev-vdW-DF2_prefactor_over_the_top_at_300_°C_per_s": "2.9e+12", "log10_rate_constant_per_s": {"rev-vdW-DF2": [-4.8, -1.8, 0.4], "r²SCAN+rVV10": [-6.7, -3.3, -1.0], "optB88-vdW": [-4.8, -1.8, 0.3], "RPBE": [-4.7, -1.7, 0.4], "range": [2.0, 1.6, 1.4], "range_without_RPBE": [1.9, 1.5, 1.4]}}}, "in_rev-vdW-DF2": {"apart": {"Pt(CH3)2(Cp)*": "Pt to 2 Pt and 1 Si; C to 1 Si (×2)", "Pt(CH3)(Cp)*": "Pt to 3 Pt and 3 Si; C to 1 Si (×2)", "CH3*": "C to 1 Si"}, "along_the_path": {"before": {"eV_against_the_top_on_the_structures_mesh": -0.46, "parting_Pt1–C2_Å": 2.08, "bonded": "Pt to 2 Pt and 1 Si; C to 1 Si (×2)"}, "top": {"eV_against_the_top_on_the_structures_mesh": 0.0, "parting_Pt1–C2_Å": 2.18, "bonded": "Pt to 2 Pt and 1 Si; C to 1 Si (×3)"}, "after": {"eV_against_the_top_on_the_structures_mesh": -0.85, "parting_Pt1–C2_Å": 3.35, "bonded": "Pt to 4 Pt and 2 Si; C to 1 Si (×3)"}}, "at_the_top": {"bonds_to_the_slab_Å": {"Pt1–Si(s)": [2.43], "Pt1–Pt(s)": [2.94, 3.0], "C2–Si(s)": [2.39], "C12–Si(s)": [1.95], "C18–Si(s)": [1.94]}, "own_bonds_Å": {"Pt1–C2": 2.18, "Pt1–C6": 2.08, "Pt1–C10": 2.2, "C10–C12": 1.56, "C12–C14": 1.49, "C14–C16": 1.35, "C10–C18": 1.57, "C16–C18": 1.5}, "bader_charge_e": -1.43, "bader_charges_e": {"Pt1": 0.01, "C2": -0.24, "C6": -0.08, "C10": -0.12, "C12": -0.58, "C14": -0.04, "C16": -0.06, "C18": -0.58}, "work_function_eV": {"clean": 5.07, "with_it": 4.52}, "d_band_centre_of_the_bonded_atoms_when_clean_eV": -3.4, "largest_move_of_a_slab_atom_Å": 0.16, "wavenumbers_cm-1": "140i 47 63 94 107 124 138 159 166 183 244 265 282 361 370 422 511 593 621 671 711 744 749 794 820 839 841 908 923 961 990 1010 1049 1073 1087 1147 1188 1206 1215 1231 1308 1383 1397 1407 1417 1540 2879 2915 2936 2971 2974 2986 3011 3031 3044 3082 3102", "structure_Å": "Pt1 0.00 0.00 1.22; C2 -1.67 0.95 2.26; H3 -2.55 0.34 2.50; H4 -1.98 1.96 1.95; H5 -1.07 1.05 3.18; C6 -0.48 -1.57 2.50; H7 -1.57 -1.70 2.51; H8 -0.12 -1.36 3.52; H9 -0.01 -2.48 2.11; C10 2.04 -0.44 1.93; H11 1.75 -0.35 2.99; C12 2.69 -1.86 1.82; H13 2.16 -2.62 2.41; C14 4.09 -1.61 2.29; H15 4.78 -2.40 2.55; C16 4.38 -0.29 2.30; H17 5.35 0.13 2.57; C18 3.25 0.54 1.78; H19 3.08 1.50 2.31; Pt(s) -0.18 1.77 -1.18; Pt(s) 1.82 -0.31 -1.06; Si(s) -2.00 0.50 -0.06; Si(s) 2.66 -2.38 -0.05; Si(s) 3.78 0.90 -0.05"}}, "doubts": ["Some of these results are doubtful; see the notes after them."], "notes_on_the_results": {"doubts": ["Pt(CH3)(Cp)* moves an atom of the slab by 0.9 Å, so it doesn't simply lie on the face as that was cut."]}, "run_times": ["a search for a fragment's poses with the learned potential PET-MAD (115 atoms): 1,064 s on 16 vCPUs (AMD EPYC).", "a search for a step's saddles with the learned potential PET-MAD, 2 runs (115 atoms): 1,488 to 2,913 s each on 16 vCPUs (AMD EPYC, Intel Xeon).", "rev-vdW-DF2 search for a saddle and its ends in our DFT code, with the learned potential PET-MAD choosing the steps, 3 runs (115 atoms): 1,310 to 3,675 s each on 16 vCPUs (AMD EPYC, Intel Xeon).", "rev-vdW-DF2 relaxation of a slab in our DFT code (96 atoms): 43 s on 16 vCPUs (AMD EPYC).", "rev-vdW-DF2 single point on a slab in our DFT code, with a search for lower electronic states, 3 runs (96 to 115 atoms): 25 to 369 s each on 16 vCPUs (AMD EPYC).", "r²SCAN+rVV10 single point on a slab in our DFT code, with a search for lower electronic states, 2 runs (96 to 115 atoms): 137 to 186 s each on 16 vCPUs (AMD EPYC).", "optB88-vdW single point on a slab in our DFT code, with a search for lower electronic states, 2 runs (96 to 115 atoms): 42 to 52 s each on 16 vCPUs (AMD EPYC).", "RPBE single point on a slab in our DFT code, with a search for lower electronic states, 2 runs (96 to 115 atoms): 25 to 42 s each on 16 vCPUs (AMD EPYC, Intel Xeon).", "searches for saddles and their ends with a learned potential, and not DFT (115 atoms): 27 s on one shared H100.", "rev-vdW-DF2 force constants of an adsorbate by finite differences in our DFT code, 4 runs (115 atoms): 608 to 1,386 s each on 16 vCPUs (AMD EPYC, Intel Xeon)."]}